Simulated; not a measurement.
{"formula": "ScMn2GeC", "space_group": "Cmcm", "property": "plasma frequency and Fermi velocity", "method": {"name": "r²SCAN", "program": "The DFT code and BoltzTraP2 26.3.1", "known_error": "In our tests on 28 metals, its plasma frequencies missed the measured ones by 13% in the median and were mostly too high, most of all in the magnets Fe and FeSn, at 1.7 and 2.6 times the measured."}, "notes": ["BoltzTraP2 interpolated the bands from 6409 irreducible k-points. The sums over the Fermi surface are at 300 K, without spin–orbit coupling. The plasma frequency is Drude's, unscreened. All electrons are taken to have one mean free path λ, which isn't calculated. Correlations that make electrons heavier are left out.", "These are the figures of the magnetic order that is given, and can change much with that order.", "The remaining notes are on the crystal's structure and ground state.", "r²SCAN can give a metal moments that are too large, or that the real one lacks, and can choose the wrong order."], "values": {"plasma_frequency_eV": 2.54, "rms_fermi_velocity_1e5_m_per_s": 3.06, "resistivity_times_mean_free_path_1e-16_ohm_m2": 24.9, "lowest_plasma_frequency_eV": 1.36, "highest_plasma_frequency_eV": 3.37, "resistivity_times_mean_free_path_along_best_axis_1e-16_ohm_m2": 15.8, "resistivity_times_mean_free_path_along_worst_axis_1e-16_ohm_m2": 74.4}, "structure": {"cell": {"a": 3.294, "b": 11.737, "c": 7.133}, "sites": [["Sc", "4c", 0, 0.4746, 0.25], ["Mn", "8f", 0, 0.1548, 0.0494], ["Ge", "4c", 0, 0.75, 0.25], ["C", "4a", 0, 0, 0]], "relaxed_in": "r²SCAN", "starting_structure": "a calculated one from the Alexandria database"}, "ground_state": {"method": "r²SCAN", "program": "dft", "energy_above_hull_meV_per_atom": 94, "magnetic_order": "antiferromagnetic"}, "notes_on_the_results": {"notes": ["The plasma frequency is 3.37 eV along a, 2.48 along c and 1.36 along b, with a root mean square of 2.54. On their own k-mesh, these sums have 0.36 states per eV and atom at the Fermi level.", "The resistivity times λ is 15.8 × 10⁻¹⁶ Ω m² along a, 23.0 along c and 74.4 along b, with a harmonic mean of 24.9."]}, "run_times": {"this_property": ["r²SCAN single point with band energies, 29 runs (20 atoms, 300 k-points, spin-polarised): from 34 s (bands at 360 k-points) to 84 s (bands at 441 k-points) on 16 vCPUs (AMD EPYC), summing to 31 min.", "BoltzTraP2, band interpolation and Boltzmann transport, 5 runs (20 atoms): from 5 s (18 bands, 60 irreducible k-points) to 33 s (20 bands, 2,280 irreducible k-points) on 4 vCPUs, summing to 59 s.", "BoltzTraP2, band interpolation and Boltzmann transport (20 atoms, 20 bands, 6,409 irreducible k-points): 2.4 min on 32 vCPUs (AMD EPYC).", "Together these used 9.6 vCPU-hours."]}}